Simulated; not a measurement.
{"series": "Ions by the loss of CO from MMe(CO), in the gas", "what_changes": "the central atom, M", "about": "These values are gathered from the members' own records, and the series may have further members that aren't given here. A pair of members is compared in the methods that have both. The methods disagree on it if two put it in opposite orders, each by more than any stated margin, and it's otherwise too close to tell if one is within that margin. Signs are counted likewise. A percentage is null where the mean size is within the margin. Agreement between methods doesn't show that they're right.", "quantities": [{"quantity": "the threshold at 0 K of dissociative ionisation, in eV", "methods_and_checks": ["A threshold is the least energy that an electron has to bring for the parts at rest, with no barrier or resonance calculated, and a negative one means that the step gives out energy. Single points in PySCF, in a triple-zeta basis with diffuse functions (quadruple zeta for CCSD(T)), on ωB97X-D3(BJ) structures, with a shared spin–orbit shift and, unless the value is vertical, zero-point energy. A member may never have been made. Each ion has the lowest form that any start reached. Other isomers weren't searched for, and may lie lower. The check that follows covers only the members that are marked as within it. On 16 measured thresholds of dissociative ionisation (of halomethanes, three hydrides and three carbonyls), ωB97M-V is off by a mean of 0.25 eV (2.1%), which passes the limit of 3% that was set beforehand, as do its trends."], "members": [{"member": "e⁻ + MoMe(CO) → MoMe⁺ + CO + 2 e⁻", "ωB97M-V": 8.08, "PBE0-D3(BJ)": 8.42, "r²SCAN-D4": 8.66, "B2GP-PLYP-D3(BJ)": 8.23, "CCSD(T)": 8.28}, {"member": "e⁻ + MnMe(CO) → MnMe⁺ + CO + 2 e⁻", "note": "In the reference determinant of CCSD(T), MnMe(CO) is a mixture of spins (⟨S²⟩ is 6.70, against 6.00 for a pure quintet), which makes CCSD(T) and B2GP-PLYP-D3(BJ) less sure. MnMe(CO) keeps 1 imaginary mode, of up to 76i cm⁻¹, which pushing the atoms that way didn't remove.", "ωB97M-V": 7.33, "PBE0-D3(BJ)": 7.48, "r²SCAN-D4": 7.73, "B2GP-PLYP-D3(BJ)": 7.07, "CCSD(T)": 7.19}, {"member": "e⁻ + RuMe(CO) → RuMe⁺ + CO + 2 e⁻", "note": "CCSD(T) is unsure, since its triples move it by 0.67 eV for this value. The triplet of RuMe⁺ lies too close to its quintet to be sure of its spin.", "ωB97M-V": 9.35, "PBE0-D3(BJ)": 9.63, "r²SCAN-D4": 9.91, "B2GP-PLYP-D3(BJ)": 9.71, "CCSD(T)": 9.49}, {"member": "e⁻ + CoMe(CO) → CoMe⁺ + CO + 2 e⁻", "note": "CCSD(T) is unsure, since its triples move it by 0.67 eV for this value.", "ωB97M-V": 8.82, "PBE0-D3(BJ)": 8.99, "r²SCAN-D4": 9.5, "B2GP-PLYP-D3(BJ)": 9.42, "CCSD(T)": 9.07}, {"member": "e⁻ + RhMe(CO) → RhMe⁺ + CO + 2 e⁻", "note": "ωB97M-V is 0.52 eV from CCSD(T) for this value, so the main value is unsure. CCSD(T) is unsure, since its triples move it by 0.65 eV for this value. Its own record has more doubts.", "ωB97M-V": 9.51, "PBE0-D3(BJ)": 10.03, "r²SCAN-D4": 10.45, "B2GP-PLYP-D3(BJ)": 10.37, "CCSD(T)": 10.03}, {"member": "e⁻ + IrMe(CO) → IrMe⁺ + CO + 2 e⁻", "note": "ωB97M-V is 0.39 eV from CCSD(T) for this value, so the main value is unsure. CCSD(T) is unsure, since its triples move it by 0.65 eV for this value. Its own record has more doubts.", "ωB97M-V": 10.18, "PBE0-D3(BJ)": 10.64, "r²SCAN-D4": 10.91, "B2GP-PLYP-D3(BJ)": 10.84, "CCSD(T)": 10.56}, {"member": "e⁻ + AuMe(CO) → AuMe⁺ + CO + 2 e⁻", "ωB97M-V": 10.62, "PBE0-D3(BJ)": 10.91, "r²SCAN-D4": 11.16, "B2GP-PLYP-D3(BJ)": 10.96, "CCSD(T)": 10.84}], "agreement": {"margin": 0.05, "all methods": {"on_each_member's_sign": {"agree": 7, "disagree": 0}, "on_each_pair's_order": {"agree": 21, "disagree": 0}}, "PBE0-D3(BJ) against ωB97M-V": {"on_each_member's_sign": {"agree": 7, "disagree": 0}, "on_each_pair's_order": {"agree": 21, "disagree": 0}, "mean_difference": 0.316, "mean_absolute_difference_as_percent_of_the_mean_size": 3.5, "mean_absolute_difference_in_changes_between_members_as_percent_of_their_mean_size": 11.9}, "r²SCAN-D4 against ωB97M-V": {"on_each_member's_sign": {"agree": 7, "disagree": 0}, "on_each_pair's_order": {"agree": 21, "disagree": 0}, "mean_difference": 0.633, "mean_absolute_difference_as_percent_of_the_mean_size": 6.9, "mean_absolute_difference_in_changes_between_members_as_percent_of_their_mean_size": 14.4}, "B2GP-PLYP-D3(BJ) against ωB97M-V": {"on_each_member's_sign": {"agree": 7, "disagree": 0}, "on_each_pair's_order": {"agree": 21, "disagree": 0}, "mean_difference": 0.387, "mean_absolute_difference_as_percent_of_the_mean_size": 5.1, "mean_absolute_difference_in_changes_between_members_as_percent_of_their_mean_size": 31.4}, "CCSD(T) against ωB97M-V": {"on_each_member's_sign": {"agree": 7, "disagree": 0}, "on_each_pair's_order": {"agree": 21, "disagree": 0}, "mean_difference": 0.224, "mean_absolute_difference_as_percent_of_the_mean_size": 2.9, "mean_absolute_difference_in_changes_between_members_as_percent_of_their_mean_size": 17.0}}}, {"quantity": "the threshold at 0 K of dissociative attachment, with the electron on what remains, in eV", "methods_and_checks": ["A threshold is the least energy that an electron has to bring for the parts at rest, with no barrier or resonance calculated, and a negative one means that the step gives out energy. Single points in PySCF, in a triple-zeta basis with diffuse functions (quadruple zeta for CCSD(T)), on ωB97X-D3(BJ) structures, with a shared spin–orbit shift and, unless the value is vertical, zero-point energy. A member may never have been made. Each ion has the lowest form that any start reached. Other isomers weren't searched for, and may lie lower. Thresholds of attachment aren't checked against measurements."], "members": [{"member": "e⁻ + MoMe(CO) → MoMe⁻ + CO", "note": "In the reference determinant of B2GP-PLYP-D3(BJ), MoMe⁻ is a mixture of spins (⟨S²⟩ is 6.60, against 6.00 for a pure quintet), which makes B2GP-PLYP-D3(BJ) less sure.", "ωB97M-V": 0.34, "PBE0-D3(BJ)": 0.71, "r²SCAN-D4": 0.75, "B2GP-PLYP-D3(BJ)": 0.53, "CCSD(T)": 0.29}, {"member": "e⁻ + MnMe(CO) → MnMe⁻ + CO", "note": "In the reference determinant of CCSD(T), MnMe(CO) is a mixture of spins (⟨S²⟩ is 6.70, against 6.00 for a pure quintet), which makes CCSD(T) and B2GP-PLYP-D3(BJ) less sure. MnMe(CO) keeps 1 imaginary mode, of up to 76i cm⁻¹, which pushing the atoms that way didn't remove.", "ωB97M-V": -0.25, "PBE0-D3(BJ)": 0.18, "r²SCAN-D4": 0.42, "B2GP-PLYP-D3(BJ)": -0.32, "CCSD(T)": -0.36}, {"member": "e⁻ + RuMe(CO) → RuMe⁻ + CO", "note": "In ωB97M-V, RuMe⁻ is a mixture of spins (⟨S²⟩ is 2.24, against 2.00 for a pure triplet), and no energy is corrected for that.", "ωB97M-V": 1.15, "PBE0-D3(BJ)": 1.52, "r²SCAN-D4": 1.68, "B2GP-PLYP-D3(BJ)": 1.68, "CCSD(T)": 1.24}, {"member": "e⁻ + CoMe(CO) → CoMe⁻ + CO", "note": "The methods disagree on the spin of CoMe⁻: the doublet is lower in B2GP-PLYP-D3(BJ), by up to 0.17 eV. The relaxed CoMe⁻ is taken as the quartet in every method.", "ωB97M-V": 0.69, "PBE0-D3(BJ)": 0.92, "r²SCAN-D4": 1.19, "B2GP-PLYP-D3(BJ)": 1.54, "CCSD(T)": 0.92}, {"member": "e⁻ + RhMe(CO) → RhMe⁻ + CO", "note": "In the reference determinant of CCSD(T), RhMe⁻ is a mixture of spins (⟨S²⟩ is 1.18, against 0.75 for a pure doublet), which makes CCSD(T) and B2GP-PLYP-D3(BJ) less sure.", "ωB97M-V": 1.03, "PBE0-D3(BJ)": 1.34, "r²SCAN-D4": 1.53, "B2GP-PLYP-D3(BJ)": 1.69, "CCSD(T)": 1.2}, {"member": "e⁻ + IrMe(CO) → IrMe⁻ + CO", "note": "In the reference determinant of B2GP-PLYP-D3(BJ), IrMe⁻ is a mixture of spins (⟨S²⟩ is 0.98, against 0.75 for a pure doublet), which makes B2GP-PLYP-D3(BJ) less sure.", "ωB97M-V": 0.91, "PBE0-D3(BJ)": 1.36, "r²SCAN-D4": 1.52, "B2GP-PLYP-D3(BJ)": 1.46, "CCSD(T)": 1.02}, {"member": "e⁻ + AuMe(CO) → AuMe⁻ + CO", "ωB97M-V": 0.86, "PBE0-D3(BJ)": 0.97, "r²SCAN-D4": 1.03, "B2GP-PLYP-D3(BJ)": 0.94, "CCSD(T)": 0.76}], "agreement": {"margin": 0.05, "all methods": {"on_each_member's_sign": {"agree": 6, "disagree": 1}, "on_each_pair's_order": {"agree": 16, "disagree": 2, "too_close_to_tell": 3}}, "PBE0-D3(BJ) against ωB97M-V": {"on_each_member's_sign": {"agree": 6, "disagree": 1}, "on_each_pair's_order": {"agree": 18, "disagree": 0, "too_close_to_tell": 3}, "mean_difference": 0.324, "mean_absolute_difference_as_percent_of_the_mean_size": 43.4, "mean_absolute_difference_in_changes_between_members_as_percent_of_their_mean_size": 25.5}, "r²SCAN-D4 against ωB97M-V": {"on_each_member's_sign": {"agree": 6, "disagree": 1}, "on_each_pair's_order": {"agree": 18, "disagree": 1, "too_close_to_tell": 2}, "mean_difference": 0.484, "mean_absolute_difference_as_percent_of_the_mean_size": 64.8, "mean_absolute_difference_in_changes_between_members_as_percent_of_their_mean_size": 33.3}, "B2GP-PLYP-D3(BJ) against ωB97M-V": {"on_each_member's_sign": {"agree": 7, "disagree": 0}, "on_each_pair's_order": {"agree": 17, "disagree": 2, "too_close_to_tell": 2}, "mean_difference": 0.399, "mean_absolute_difference_as_percent_of_the_mean_size": 56.0, "mean_absolute_difference_in_changes_between_members_as_percent_of_their_mean_size": 73.8}, "CCSD(T) against ωB97M-V": {"on_each_member's_sign": {"agree": 7, "disagree": 0}, "on_each_pair's_order": {"agree": 18, "disagree": 1, "too_close_to_tell": 2}, "mean_difference": 0.0486, "mean_absolute_difference_as_percent_of_the_mean_size": 16.4, "mean_absolute_difference_in_changes_between_members_as_percent_of_their_mean_size": 29.7}}}]}